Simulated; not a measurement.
{"formula": "Nb2N3", "space_group": "Pnma", "property": "Bader charges", "method": {"name": "r²SCAN, with Bader's analysis of the density", "program": "our DFT code", "known_error": "In our tests on over 100 crystals, our DFT code's and VASP's mean charges of an element differed by 0.01 e in the median, and by about 0.3 e at most, in perchlorates, where our DFT code's match a calculation with all the electrons."}, "notes": ["Sites are numbered by element in the order of the structure's list, and are given only where an element's atoms differ by 0.05 e or more.", "A Bader charge is not an oxidation state: in a salt it's usually smaller, and in an alloy it also counts how the atoms share the space.", "Our own script averages the atoms' charges, and gives any maximum of the density on a bond between two like atoms of a non-metal or metalloid to those atoms.", "Electrons between the atoms, as in an electride, count as an atom's unless the density has a maximum there."], "values": {"mean_charges_e": {"Nb": 2.27, "N": -1.51}, "charges_of_unlike_sites_e": {"Nb1": 2.23, "Nb2": 2.3, "N1": -1.52, "N2": -1.46, "N3": -1.55}, "mean_basin_volumes_Å3": {"Nb": 9.7, "N": 10.2}}, "structure": {"cell": {"a": 8.23, "b": 2.989, "c": 8.126}, "sites": [["Nb", "4c", 0.0215, 0.25, 0.1867], ["Nb", "4c", 0.1938, 0.25, 0.5045], ["N", "4c", 0.1213, 0.25, 0.9526], ["N", "4c", 0.2788, 0.25, 0.2013], ["N", "4c", 0.4537, 0.25, 0.8735]], "relaxed_in": "r²SCAN", "starting_structure": "a calculated one from the Open Quantum Materials Database"}, "ground_state": {"method": "r²SCAN", "program": "our DFT code", "energy_above_hull_meV_per_atom": 13, "magnetic_order": "none"}, "run_times": {"this_property": ["Our DFT code, r²SCAN single point with Bader charges (20 atoms, 450 k-points): 18 s on 16 vCPUs (AMD EPYC)."]}}